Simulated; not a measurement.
{"title": "B₂H₆(g) → BH₃* + BH₃(g), at the two atoms of one dimer (bare Si and bare Si) on otherwise H-covered Ge(001)-2×1, with its top layer of Si", "sort": "dissociative adsorption", "process": "epitaxy on Ge from the vapour, or its doping, pretreatment or contamination", "equation": "B₂H₆(g) → BH₃* + BH₃(g)", "surface": "H-covered Ge(001)-2×1, with its top layer of Si: rows of dimers, eight to a cell. Each dangling bond bears H, except at the reacting site. The site is the two atoms of one dimer (Si and Si), which are bare. What it costs to uncover a site isn't counted. In the equation, * marks a group on the surface.", "molecules": ["diborane"], "series": [{"series": "dissociative adsorption, as the top layers change (reaction: B₂H₆(g) → BH₃* + BH₃(g); crystal: Ge; face: (001)-2×1; cover of the other sites: H; site: the two atoms of one dimer)", "what_changes": "the top layers", "here": "with its top layer of Si, at the two atoms of one dimer (bare Si and bare Si)"}], "method": {"slab": "The slab has 7 atomic layers, and was built at the bulk's r²SCAN+rVV10 lattice constants. Its lowest two layers are held, as is the underside's ending of H. The top's reconstruction and cover were chosen, and weren't tested against others. For this record DFT relaxed all but the 64 held atoms of the slab's 158 (Ge₉₆Si₁₆H₄₆), in a periodic cell of 16.00 by 16.00 Å at 90° (2.56 nm²) that is 27.5 Å high.", "dft": "Plane-wave PAW DFT in our DFT code, with a cutoff of 510 eV (around which the plane waves fade out), the single k-point (0.25, 0.25), Gaussian smearing of 0.02 eV and a dipole correction. Each gas is one molecule in a box, at the same cutoff. Structures were converged on r²SCAN+rVV10's own forces, to 0.03 eV/Å unless a doubt says otherwise, by our optimiser, in which a learned potential only chooses the next point. Each energy is then a single point with a search for lower electronic states, magnetic ones included. The values in HSE06-D3(BJ), rev-vdW-DF2 and RPBE are such single points on r²SCAN+rVV10's structures, and not those methods' own minima or saddles. RPBE has no dispersion term, so can put a state that dispersion binds, as it does a large adsorbed molecule, far too high.", "search": "Paths were searched with the potential PET-MAD (PET-MAD-S 1.6, learned from r²SCAN without spin), with D3(BJ) added. From 2 choices of reacting atoms it relaxed 112 poses with the bonds half made, tried to climb from 22 of them to saddles, and drove the bonds from 10 other starts, and found 8 paths, repeats included. 4 of the lowest paths were then tried in DFT. The record gives one that runs downhill from the gas if there is one, and otherwise the lowest, preferring those without side reactions. Each saddle has a negative curvature in DFT, and was followed down on both sides. A lower path, or another reaction altogether, may exist. Any barrier between the gas and the path's start wasn't searched for in DFT.", "clusters": "A value “on a cluster” is the slab's in HSE06-D3(BJ), plus the named method's less HSE06-D3(BJ)'s on H18B2Ge7Si2, which is cut from each structure around the reacting atoms, with H on its 12 cut bonds. A gas is its own cluster. Those runs are our DFT code's, all-electron and scalar-relativistic, with the functionals in x2c-TZVPPall with added diffuse functions, and with no counterpoise correction. Whatever the cluster leaves out, such as most of a molecule's binding by dispersion, stays the hybrid's. As a test of the cut, the change from r²SCAN+rVV10 to HSE06-D3(BJ) in the reaction energy differs by 0.04 eV between cluster and slab, or 36% of that value.", "zero_point_terms": "They are harmonic, from the vibrations of 12 atoms at and around the reacting bonds, with all the others held. Each is for r²SCAN+rVV10's own states, and needn't suit a method whose value is between others.", "warnings": "The optimiser's points go through the program's interface for dynamics, which can warn of a trajectory's energy whenever the search jumps to an unrelated structure. A real change of electronic state at a given structure shows against its single point, and is then listed as a doubt."}, "known_errors": ["This sort of step missed our check against measurements. Against 3 measured activation energies of hydrides' and HCl's sticking on Si(001) and Ge(001), with zero-point terms added and the lowest of our mechanisms for each, r²SCAN+rVV10 was off by 0.33 eV on average (98% of their mean size), and too low in each. On the same structures the error was 0.26 eV (77%) in HSE06-D3(BJ), 0.21 eV (62%) in rev-vdW-DF2, 0.19 eV (57%) in RPBE. An apparent activation energy of sticking is only a rough measure of the saddle's energy from the gas.", "In 94 random steps of this kind, a second search with two to four times the tries found a path more than 0.1 eV lower, or one with no barrier, in 6, where barriers averaged 1.0 eV. Six slower ones hadn't ended, and neither search can find a mechanism that wasn't among its routes.", "On our structures, mostly of non-metals, VASP's single points repeated 133 of r²SCAN+rVV10's barriers to 0.008 eV on average (1% of their mean size), and 159 reaction energies to 0.012 eV (1%). A finer k-mesh moved such values by under 0.01 eV on average (under 1%), and by 0.17 eV at most.", "Energies are electronic ones, extrapolated to no smearing, with no zero-point, thermal or entropy terms and no spin–orbit coupling. They hold for this slab and coverage, and the slab's size wasn't varied for this case."], "doubts": ["Some of these results are doubtful; see the notes after them."], "reacting_bonds": {"site_and_mechanism": "one BH₃ stays on a surface Si atom", "bonds_to_form": ["B159–Si11"], "bonds_to_break": ["B159–B160", "B159–H161", "B160–H162"], "bonds_free_to_break_or_stay": ["B159–H163"]}, "outcome": "One saddle was found on the path. After that the atoms had to be dragged into the product's bonding, and fell out of it when they were let go, so the path's end is no minimum. The path's largest rise is from intermediate 1 to the products apart.", "values": [{"quantity": "barrier, for a part of the step", "definition": "The energy of the saddle less that of the path's start.", "eV": {"r²SCAN+rVV10": 0.08, "HSE06-D3(BJ)": 0.1, "rev-vdW-DF2": 0.14, "RPBE": 0.17, "ωB97M-V on a cluster": 0.24}, "agreement": "The slab's 3 methods with dispersion span 0.06 eV.", "zero_point_term_to_add_eV": {"r²SCAN+rVV10": -0.04}}, {"quantity": "saddle's energy from the gas, for a part of the step", "definition": "The energy of the saddle less that of the reactants apart. It's negative where the saddle lies below the gas's level.", "eV": {"r²SCAN+rVV10": -0.15, "HSE06-D3(BJ)": -0.2, "rev-vdW-DF2": -0.08, "RPBE": 0.29, "ωB97M-V on a cluster": -0.04}, "agreement": "The slab's 3 methods with dispersion agree on the sign, and span 0.12 eV, or 80% of r²SCAN+rVV10's value. RPBE, without dispersion, has the opposite sign to r²SCAN+rVV10.", "zero_point_term_to_add_eV": {"r²SCAN+rVV10": -0.02}}, {"quantity": "largest rise", "definition": "Each method's own largest rise from one state to a later one, between the reactants and the products, among the states that it calculated. In r²SCAN+rVV10 it's from intermediate 1 to the products apart.", "eV": {"r²SCAN+rVV10": 0.61, "HSE06-D3(BJ)": 0.66, "rev-vdW-DF2": 0.58, "RPBE": 0.35, "ωB97M-V on a cluster": 0.47}, "agreement": "The slab's 3 methods with dispersion span 0.08 eV, or 13% of r²SCAN+rVV10's value.", "zero_point_term_to_add_eV": {"r²SCAN+rVV10": -0.14}}, {"quantity": "adsorption energy", "definition": "The energy of the path's start less that of the reactants apart. It's negative where the gas binds, before it reacts. Only places near the reacting sites were searched.", "eV": {"r²SCAN+rVV10": -0.23, "HSE06-D3(BJ)": -0.31, "rev-vdW-DF2": -0.23, "RPBE": 0.11, "ωB97M-V on a cluster": -0.28}, "agreement": "The slab's 3 methods with dispersion agree on the sign, and span 0.08 eV, or 35% of r²SCAN+rVV10's value. RPBE, without dispersion, has the opposite sign to r²SCAN+rVV10.", "zero_point_term_to_add_eV": {"r²SCAN+rVV10": 0.02}}, {"quantity": "reaction energy", "definition": "The energy of the products apart less that of the reactants apart. It's negative where the step releases energy. The surface after was relaxed from this path's end, and may not be in its lowest form.", "eV": {"r²SCAN+rVV10": -0.11, "HSE06-D3(BJ)": -0.06, "rev-vdW-DF2": 0.05, "RPBE": 0.21, "ωB97M-V on a cluster": -0.2}, "agreement": "The slab's 3 methods with dispersion disagree on the sign, and span 0.16 eV, or 145% of r²SCAN+rVV10's value. RPBE, without dispersion, has the opposite sign to r²SCAN+rVV10.", "zero_point_term_to_add_eV": {"r²SCAN+rVV10": -0.19}}], "notes": ["Where two minima follow each other on the path, the saddle between them wasn't located. They can differ in conformation or in bonding.", "A separate search over sites and conformers found no product of this equation alone that lies more than 0.05 eV below this path's.", "The first path began above the adsorbed complex, and had its top at +0.72 eV from the reactants apart in r²SCAN+rVV10. So the potential also drove the step's bonds from that complex, and DFT tried the lowest of those paths. This record gives the second path. The first's last energy is +0.79 eV.", "No rate is given, since the barrier or the vibrations that were calculated don't support one.", "HSE06-D3(BJ)'s values, and those on a cluster that build on them, are less sure, since the program warned of the path's start (dispersion reference change)."], "states": {"about": "All of these are r²SCAN+rVV10's, unless a key names another method. An atom's number is its place in the cell, and a bonded neighbour is any atom within about 1.3 times the sum of the covalent radii, which at a saddle can be a mere contact. Energies count from the surface before the step, with any arriving gas far away. An imaginary wavenumber is from DFT's curvature along a direction that the optimiser's model gave, so its size is a lower limit. Stiff vibrations are the harmonic ones above 1300 cm⁻¹, of the atoms around the reacting bonds alone. Bader's charges are left out where their basins were doubtful, and on a slab with covalent bonds between like atoms, where their signs can mislead. Löwdin's are on another scale, and are too positive by the electrons that their orbitals miss, as their mean shows. A slab's gap and edges are those of the whole thin slab at its k-points, surface states and underside included, so they aren't the material's own. Those points omit Γ, so they can overstate even the slab's gap, and serve only to compare states. Where a molecule has no bound empty level, its LUMO is a state of its box. The dipole is the whole cell's, and is positive where its positive end is on top.", "in_order": [{"state": "the surface before the step", "is": "a minimum", "bonded_neighbours_Å": {"Si11": "Si12 2.29, Ge23 2.44, Ge27 2.44"}, "loewdin_charges_e": {"Si11": -0.08, "mean of all atoms": 0.03}, "gap_eV": {"r²SCAN+rVV10": 1.1, "HSE06-D3(BJ)": 1.45}, "band_edges_from_the_vacuum_eV": {"r²SCAN+rVV10": {"highest_filled": -4.94, "lowest_empty": -3.84}, "HSE06-D3(BJ)": {"highest_filled": -5.1, "lowest_empty": -3.65}}, "dipole_e_Å": 0.12}, {"state": "the arriving gas", "is": "a molecule of B₂H₆", "lengths_Å": {"B159–B160": 1.75, "B159–H161": 1.31, "B160–H162": 1.31, "B159–H163": 1.19}, "stiff_vibrations_per_cm": [1711, 1884, 2027, 2189, 2600, 2614, 2691, 2706], "bonded_neighbours_Å": {"B159": "H163 1.19, H164 1.19, H162 1.31, H161 1.31, B160 1.75", "B160": "H166 1.19, H165 1.19, H161 1.31, H162 1.31, B159 1.75", "H161": "B160 1.31, B159 1.31", "H162": "B159 1.31, B160 1.31"}, "loewdin_charges_e": {"B159": -0.15, "B160": -0.15, "H161": 0.21, "H162": 0.21, "mean of all atoms": 0.05}, "homo_lumo_gap_eV": {"r²SCAN+rVV10": 6.54, "HSE06-D3(BJ)": 7.48}}, {"state": "the path's start", "is": "a minimum", "energy_eV": -0.23, "lengths_Å": {"B159–Si11": 3.43, "B159–B160": 1.74, "B159–H161": 1.33, "B160–H162": 1.33, "B159–H163": 1.23}, "stiff_vibrations_per_cm": [1633, 1803, 2043, 2159, 2286, 2615, 2693, 2716], "bonded_neighbours_Å": {"Si11": "Si12 2.36, Ge27 2.46, Ge23 2.46", "B159": "H164 1.18, H163 1.23, H162 1.30, H161 1.33, B160 1.74", "B160": "H166 1.19, H165 1.19, H161 1.31, H162 1.33, B159 1.74", "H161": "B160 1.31, B159 1.33", "H162": "B159 1.30, B160 1.33"}, "loewdin_charges_e": {"Si11": -0.15, "B159": -0.13, "B160": -0.16, "H161": 0.23, "H162": 0.23, "mean of all atoms": 0.03}, "gap_eV": {"r²SCAN+rVV10": 1.41, "HSE06-D3(BJ)": 1.8}, "dipole_e_Å": 0.35}, {"state": "the saddle", "is": "a saddle", "energy_eV": -0.15, "lengths_Å": {"B159–Si11": 2.71, "B159–B160": 1.79, "B159–H161": 1.49, "B160–H162": 1.33, "B159–H163": 1.28}, "angles_deg": {"B160–B159–Si11": 123, "H161–B159–Si11": 166, "H163–B159–Si11": 95}, "imaginary_wavenumber_per_cm": 182, "stiff_vibrations_per_cm": [1423, 1652, 1970, 2105, 2292, 2592, 2682, 2689], "bonded_neighbours_Å": {"Si11": "Si12 2.35, Ge27 2.44, Ge23 2.45", "B159": "H164 1.18, H163 1.28, H162 1.30, H161 1.49, B160 1.79, Si12 2.45", "B160": "H166 1.19, H165 1.19, H161 1.25, H162 1.33, B159 1.79", "H161": "B160 1.25, B159 1.49", "H162": "B159 1.30, B160 1.33"}, "loewdin_charges_e": {"Si11": -0.08, "B159": -0.14, "B160": -0.29, "H161": 0.2, "H162": 0.22, "mean of all atoms": 0.03}, "gap_eV": {"r²SCAN+rVV10": 1.44, "HSE06-D3(BJ)": 1.83}, "dipole_e_Å": 0.11, "other_bonds_since_the_reactants": "Si12–B159 and Si12–H163 formed"}, {"state": "intermediate 1", "is": "a minimum", "energy_eV": -0.72, "lengths_Å": {"B159–Si11": 2.04, "B159–B160": 2.17, "B159–H161": 2.49, "B160–H162": 1.39, "B159–H163": 1.4}, "stiff_vibrations_per_cm": [1384, 1556, 1666, 2134, 2480, 2561, 2604, 2644], "bonded_neighbours_Å": {"Si11": "B159 2.04, Si12 2.34, Ge27 2.41, Ge23 2.41", "B159": "H164 1.19, H162 1.26, H163 1.40, Si11 2.04, Si12 2.29", "B160": "H165 1.20, H161 1.20, H166 1.21, H162 1.39", "H161": "B160 1.20", "H162": "B159 1.26, B160 1.39"}, "loewdin_charges_e": {"Si11": 0.19, "B159": -0.34, "B160": -0.35, "H161": 0.04, "H162": 0.17, "mean of all atoms": 0.03}, "gap_eV": {"r²SCAN+rVV10": 1.65, "HSE06-D3(BJ)": 2.05}, "dipole_e_Å": -0.4, "other_bonds_since_the_reactants": "Si12–B159 and Si12–H163 formed"}, {"state": "the path's end", "is": "no minimum, but the point to which the atoms were dragged", "energy_eV": -0.22, "lengths_Å": {"B159–Si11": 2.04, "B159–B160": 3.69, "B159–H161": 3.76, "B160–H162": 2.83, "B159–H163": 1.42}, "other_bonds_since_the_reactants": "Si12–B159 and Si12–H163 formed"}, {"state": "the surface after the step", "is": "a minimum", "lengths_Å": {"B159–Si11": 2.04, "B159–H163": 1.42}, "stiff_vibrations_per_cm": [1301, 1699, 2518, 2606], "bonded_neighbours_Å": {"Si11": "B159 2.04, Si12 2.34, Ge23 2.41, Ge27 2.41", "B159": "H164 1.20, H162 1.20, H163 1.42, Si11 2.04, Si12 2.29", "H162": "B159 1.20"}, "loewdin_charges_e": {"Si11": 0.19, "B159": -0.49, "H162": 0.08, "mean of all atoms": 0.03}, "gap_eV": {"r²SCAN+rVV10": 1.65, "HSE06-D3(BJ)": 2.06}, "band_edges_from_the_vacuum_eV": {"r²SCAN+rVV10": {"highest_filled": -5.22, "lowest_empty": -3.57}, "HSE06-D3(BJ)": {"highest_filled": -5.42, "lowest_empty": -3.36}}, "dipole_e_Å": 0.06, "other_bonds_since_the_reactants": "Si12–B159 and Si12–H163 formed"}, {"state": "the leaving gas", "is": "a molecule of BH₃", "stiff_vibrations_per_cm": [2568, 2692, 2693], "bonded_neighbours_Å": {"B160": "H161 1.19, H166 1.19, H165 1.19", "H161": "B160 1.19"}, "loewdin_charges_e": {"B160": 0.02, "H161": 0.06, "mean of all atoms": 0.05}, "homo_lumo_gap_eV": {"r²SCAN+rVV10": 6.27, "HSE06-D3(BJ)": 7.17}}]}, "structures": {"about": "Positions in Å of the reacting groups and the atoms that hold them, with the vacuum along +z. The slab is periodic in its plane, so two bonded atoms may be printed a cell apart. The minima and saddles are r²SCAN+rVV10's.", "the path's start": "Si11 8.65 8.00 15.56; Si12 10.93 8.00 14.93; Ge23 8.14 6.07 14.13; Ge27 8.14 9.94 14.13; B159 11.31 8.28 17.71; B160 11.39 7.04 18.93; H161 12.22 8.02 18.64; H162 10.45 7.35 18.04; H163 11.86 7.98 16.65; H164 10.88 9.37 17.86; H165 10.94 7.26 20.00; H166 11.88 6.00 18.63", "the saddle": "Si11 8.66 8.01 15.47; Si12 10.96 8.00 14.96; Ge23 8.14 6.04 14.11; Ge27 8.14 9.97 14.10; B159 10.57 8.21 17.38; B160 10.76 7.01 18.69; H161 11.49 8.01 18.54; H162 9.87 7.18 17.71; H163 11.55 8.03 16.58; H164 10.22 9.33 17.54; H165 10.10 7.16 19.67; H166 11.32 6.00 18.44", "the surface after the step": "Si11 8.74 8.00 15.27; Si12 11.08 8.00 15.03; Ge23 8.14 5.98 14.09; Ge27 8.14 10.02 14.10; B159 9.86 7.98 16.97; H162 9.87 6.92 17.54; H163 11.24 8.00 16.63; H164 9.87 9.00 17.60"}, "notes_on_the_results": {"doubts": ["Another proposed path, which might be lower, came to nothing in DFT. It reacted in another way first."]}, "run_times": ["relaxations with the learned potential PET-MAD and D3(BJ) (158 atoms): 71 s on 8 vCPUs (AMD EPYC).", "search for the step's paths with the learned potential PET-MAD and D3(BJ) (166 atoms): 4,839 s on 16 vCPUs (AMD EPYC).", "r²SCAN+rVV10 relaxation in our DFT code, with the learned potential PET-MAD choosing the steps, 11 runs (158 to 166 atoms): 170 to 953 s each on 16 vCPUs (AMD EPYC, AMD EPYC 9755, Intel Xeon).", "r²SCAN+rVV10 single point in our DFT code, with a search for lower electronic states, 19 runs (158 to 166 atoms): 259 to 2,429 s each on 16 vCPUs (AMD EPYC, AMD EPYC 9755, Intel Xeon).", "r²SCAN+rVV10 relaxation of a molecule in our DFT code, with the learned potential PET-MAD choosing the steps, 3 runs (4 to 8 atoms): 17 to 25 s each on 8 vCPUs (AMD EPYC, AMD EPYC 9755).", "r²SCAN+rVV10 single point of a molecule in our DFT code, with a search for lower electronic states, 3 runs (4 to 8 atoms): 19 to 33 s each on 8 vCPUs (AMD EPYC, AMD EPYC 9755).", "r²SCAN+rVV10 search for saddles and their ends in our DFT code, with the learned potential PET-MAD choosing the steps, 2 runs (166 atoms): 5,817 to 10,528 s each on 16 vCPUs (AMD EPYC, AMD EPYC 9755).", "search for the lowest product with the learned potential PET-MAD and D3(BJ) (166 atoms): 214 s on 16 vCPUs (Intel Xeon).", "rev-vdW-DF2 single point in our DFT code, with a search for lower electronic states, 2 runs (158 to 162 atoms): 177 to 187 s each on 16 vCPUs (AMD EPYC).", "RPBE single point in our DFT code, with a search for lower electronic states, 2 runs (158 to 162 atoms): 159 to 272 s each on 16 vCPUs (AMD EPYC).", "HSE06-D3(BJ) single point in our DFT code, with a search for lower electronic states, 2 runs (158 to 162 atoms): 41 to 43 s each on one H100.", "ωB97M-V single point in our DFT code, with a search for lower electronic states (162 atoms): 113 s on one H100.", "rev-vdW-DF2 single point of a molecule in our DFT code, with a search for lower electronic states, 3 runs (4 to 8 atoms): 9 to 34 s each on 8 vCPUs (AMD EPYC, AMD EPYC 9755, Intel Xeon).", "RPBE single point of a molecule in our DFT code, with a search for lower electronic states, 3 runs (4 to 8 atoms): 6 to 13 s each on 8 vCPUs (AMD EPYC, AMD EPYC 9755).", "HSE06-D3(BJ) single point of a molecule in our DFT code, with a search for lower electronic states, 3 runs (4 to 8 atoms): 13 to 32 s each on 8 vCPUs (AMD EPYC, AMD EPYC 9755, Intel Xeon).", "rev-vdW-DF2 single points on 4 structures in our DFT code, with a search for lower electronic states, 2 runs (166 atoms): 1,173 to 1,974 s each on 16 vCPUs (AMD EPYC 9755, Intel Xeon).", "RPBE single points on 4 structures in our DFT code, with a search for lower electronic states, 2 runs (166 atoms): 1,295 to 1,586 s each on 16 vCPUs (AMD EPYC, AMD EPYC 9755).", "HSE06-D3(BJ) single points on 4 structures in our DFT code, with a search for lower electronic states, 2 runs (166 atoms): 173 to 194 s each on one H100.", "r²SCAN+rVV10 force constants by finite differences in our DFT code, 9 runs (158 to 166 atoms): 1,707 to 5,166 s each on 16 vCPUs (AMD EPYC, AMD EPYC 9755, Intel Xeon).", "r²SCAN+rVV10 force constants by finite differences in our DFT code, 3 runs (4 to 8 atoms): 69 to 412 s each on 8 vCPUs (AMD EPYC, AMD EPYC 9755, Intel Xeon).", "search for paths from the adsorbed complex with the learned potential PET-MAD and D3(BJ) (166 atoms): 4,193 s on 8 vCPUs (AMD EPYC 9755).", "r²SCAN+rVV10 search for a saddle in our DFT code, with the learned potential PET-MAD choosing the steps (166 atoms): 812 s on 16 vCPUs (AMD EPYC 9755).", "single points of a molecule or a capped cluster in HSE06-D3(BJ), ωB97M-V, r²SCAN+rVV10, in a triple-zeta basis, in our DFT code, 7 runs (4 to 29 atoms): 3 to 92 s each on 8 vCPUs (AMD EPYC, AMD EPYC 9755)."]}